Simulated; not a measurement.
{"formula": "GeAsS", "space_group": "Pnna", "property": "point defect", "of": {"defect": "interstitial H"}, "method": {"name": "HSE06 supercell at one k-point, with the atoms held where r²SCAN+rVV10 left them after a search in PBEsol, and corrected for its size", "program": "VASP 6.6.1, with our DFT code for the band gap and the permittivities, and pydefect 0.10.1 for the correction", "known_error": "Hydrogen's levels were 0.09 eV from measured ones on average in eight semiconductors."}, "notes": ["Charges from +1 to −1 were calculated, in a supercell of 48 atoms whose images lie 10.0 Å apart. There, at one mean-value k-point, away from Γ, VASP relaxed 14 defect structures with PBEsol, and then, with r²SCAN+rVV10, the best at each charge that the defect held. A relaxation stops, often at its first step in the second functional, once it is predicted to gain under 4 meV more in the first or 8 meV in the second, and that gain is counted. One that runs out of steps may have up to 50 meV left. The size correction (after Kumagai and Oba) uses a static permittivity of 6.8 to 12.2 by axis.", "Only its likeliest places were calculated, so a lower one may have been missed. Only the nearest neighbours are listed, so longer bonds may be left out.", "The remaining notes are on the crystal's structure and ground state.", "The gap in r²SCAN+rVV10 is typically 20 to 30% too narrow, by our tests."], "caution": "Some of these results are doubtful; see the notes after them.", "structure": {"cell": {"a": 4.981, "b": 10.004, "c": 11.635}, "sites": [["Ge", "4c", 0.25, 0, 0.2373], ["Ge", "4d", 0.6909, 0.25, 0.25], ["As", "8e", 0.0814, 0.5897, 0.8751], ["S", "8e", 0.0743, 0.651, 0.3811]], "relaxed_in": "r²SCAN+rVV10", "starting_structure": "a guess, made by putting other elements into another crystal's structure, and relaxing or resizing it with learned potentials"}, "values": {"host_band_gap_eV": 2.59, "stable_charges": [1, -1], "transition_levels": [{"charges": "+1/-1", "above_valence_band_eV": 1.88, "below_conduction_band_eV": 0.71}]}, "ground_state": {"method": "r²SCAN+rVV10", "program": "our DFT code", "energy_above_hull_meV_per_atom": 0, "magnetic_order": "none"}, "notes_on_the_results": {"notes": ["VASP then ran HSE06 on three of the defect's structures and on the perfect cell, with the atoms held. Those are the states that were stable in r²SCAN or might become so, and the hybrid hasn't tested any other charge. The valence-band top is the perfect cell's highest level, moved by r²SCAN's step from its k-point to the true top, and the gap of 2.6 eV is HSE06's by our DFT code.", "As the Fermi level rises through the gap, the defect's charge goes from +1 to −1. (+1/−1) lies 1.88 eV above the valence-band top and 0.71 eV below the conduction-band bottom. It takes more than one electron at once (negative U), and there the charge 0 lies 0.45 eV higher.", "Counting from the valence-band top, the study from r²SCAN+rVV10's energies, in the same gap, has (+1/−1) at 1.76 eV.", "At a charge of +1, it has 1 S at 1.39 Å. At a charge of −1, it has 1 Ge at 1.54 Å, and one Ge atom has moved 1.2 Å towards it.", "HSE06 often makes so wide a gap too narrow, by a few tenths of an eV or, in the widest, by over 2 eV, so levels may lie further from one edge or both than is given, and one just inside the true gap may be missed."]}, "run_times": {"this_property": ["Our DFT code, r²SCAN single point (24 atoms, 16 k-points): 14 s on 4 vCPUs (AMD EPYC).", "Our DFT code, r²SCAN single point (24 atoms, 72 k-points): 11 s on 16 vCPUs (AMD EPYC).", "Our DFT code, r²SCAN single point with band energies, 3 runs (24 atoms, 16 k-points): from 9 s (bands at 20 k-points) to 19 s (bands at 53 k-points) on 16 vCPUs (AMD EPYC), summing to 42 s.", "Our DFT code, r²SCAN single point with band energies, 2 runs (24 atoms): 21 s (16 k-points, bands at 10 k-points) and 26 s (32 k-points, bands at 4 k-points) on 4 vCPUs (AMD EPYC).", "Our DFT code, HSE06 single point with band energies (24 atoms, 20 k-points, bands at 5 k-points): 3.6 min on 32 vCPUs (AMD EPYC).", "Our DFT code, r²SCAN DFPT Γ-point phonons, permittivity and Born charges with their ground state (24 atoms, 36 k-points, further k-points of its own for the field's response): 3.0 min on 16 vCPUs (AMD EPYC).", "pydefect, finite-size charge corrections, 16 runs: 2 to 3 s each on 4 vCPUs (AMD EPYC), summing to 36 s.", "Its runs, timed or not, include those on the perfect crystal, and the semilocal search for the defect's structures."]}}